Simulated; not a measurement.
{"formula": "LiAlO2", "space_group": "P4_12_12", "property": "sound speeds, the Debye temperature, and rough estimates of the thermal conductivity", "method": {"name": "Christoffel's equation for sound, starting from the crystal as relaxed in optB88-vdW", "program": "VASP 6.6.1", "run_in": "optB88-vdW", "by_quantity": ["Debye temperature, longitudinal speed of sound, transverse speed of sound: optB88-vdW, from the elastic constants"], "in_general": "The elastic constants, from strained cells in the ground state's own method, give the speeds and the Debye temperature. Cahill's model gives the conductivity of a glass, and Slack's formula a rough one for the crystal, with no scattering calculated and the anharmonicity guessed from Poisson's ratio. In our test on 51 measured crystals, with r²SCAN's elastic constants, Slack's was typically off by a factor of 2.6, either way. The ground state's own program gives the stresses. Our own scripts fit the elastic constants to them, and apply the published formulas."}, "values": {"longitudinal_sound_speed_of_a_polycrystal_in_km/s": 8.03, "shear_sound_speed_of_a_polycrystal_in_km/s": 4.49, "Debye_mean_of_the_sound_speeds_in_km/s": 4.98, "highest_sound_speed_in_any_direction_in_km/s": 8.41, "lowest_sound_speed_in_any_direction_in_km/s": 3.67, "acoustic_impedance_of_a_polycrystal_in_MRayl": 20.8, "Debye_temperature_from_the_elastic_constants_in_K": 675, "least_lattice_thermal_conductivity_at_300_K_by_Cahill's_model_in_W/(m_K)": 1.46, "lattice_thermal_conductivity_at_300_K_by_Slack's_formula_in_W/(m_K)": 7.1}, "structure": {"cell": {"a": 5.192, "c": 6.275}, "sites": [["Li", "4a", 0.1865, 0.1865, 0], ["Al", "4a", 0.8245, 0.8245, 0], ["O", "8b", 0.1653, 0.7926, 0.9794]], "relaxed_in": "optB88-vdW", "starting_structure": "a measured one from the Crystallography Open Database"}, "notes_on_the_results": {"notes": ["Sound, from the elastic constants by VASP's optB88-vdW: in a polycrystal 8.03 km/s lengthwise and 4.49 in shear, from a bulk modulus of 97.3 GPa, a shear modulus of 52.2 GPa and a density of 2.59 g/cm³. Its acoustic impedance is 20.8 MRayl.", "The three waves' speeds in km/s are 7.37, 4.96 and 4.86 along a; 8.26, 4.86 and 4.86 along c. Over all directions they range from 3.67 to 8.41.", "Debye temperature: 675 K, from a mean speed of 4.98 km/s, which is over the single crystal's directions and weights the slowest waves most.", "Cahill's model gives 1.46 W/(m K) at 300 K for the conductivity that its lattice would have as a glass, which is roughly the least that it could have.", "Slack's formula gives 7.1 W/(m K) at 300 K, for 16 atoms in the primitive cell and a Grüneisen parameter of 1.61, which is only guessed from Poisson's ratio, 0.27. No scattering of phonons was calculated."]}, "run_times": {"this_calculation": ["The learned potential PET-OMat, finite-difference Hessian to precondition DFT's relaxation, 5 runs (16 atoms): 9 to 12 s each on 4 vCPUs (Intel Xeon), summing to 54 s.", "VASP, optB88-vdW relaxation in a fixed cell for the elastic constants, 5 runs (16 atoms, 96 k-points): from 46 s (2 steps) to 2.0 min (3 steps) on 32 vCPUs, summing to 7.2 min.", "Together these used 3.9 vCPU-hours."]}}